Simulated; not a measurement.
{"formula": "Fe3AuN", "space_group": "Pm-3m", "property": "plasma frequency and Fermi velocity", "method": {"name": "r²SCAN", "program": "The DFT code and BoltzTraP2 26.3.1", "known_error": "In our tests on 28 metals, its plasma frequencies missed the measured ones by 13% in the median and were mostly too high, most of all in the magnets Fe and FeSn, at 1.7 and 2.6 times the measured."}, "notes": ["BoltzTraP2 interpolated the bands from 140 irreducible k-points. The sums over the Fermi surface are at 300 K, without spin–orbit coupling. The plasma frequency is Drude's, unscreened. All electrons are taken to have one mean free path λ, which isn't calculated. Correlations that make electrons heavier are left out.", "These are the figures of the magnetic order that is given, and can change much with that order.", "The remaining notes are on the crystal's structure and ground state.", "r²SCAN can give a metal moments that are too large, or that the real one lacks, and can choose the wrong order."], "values": {"plasma_frequency_eV": 3.32, "rms_fermi_velocity_1e5_m_per_s": 3.18, "resistivity_times_mean_free_path_1e-16_ohm_m2": 17.0, "spin_polarisation_of_current_percent": 19}, "structure": {"cell": {"a": 3.881}, "sites": [["Fe", "3c", 0, 0.5, 0.5], ["Au", "1a", 0, 0, 0], ["N", "1b", 0.5, 0.5, 0.5]], "relaxed_in": "r²SCAN", "starting_structure": "a calculated one, made by putting other elements into a structure from the Materials Project or the Crystallography Open Database and relaxing it with the learned potential PET-OMat"}, "ground_state": {"method": "r²SCAN", "program": "dft", "energy_above_hull_meV_per_atom": 0, "magnetic_order": "ferromagnetic"}, "notes_on_the_results": {"notes": ["The mean plasma frequency is 2.56 eV for the majority spin and 2.12 eV for the minority spin, which add in squares. In these sums the two spins have 0.07 and 0.42 states per eV and atom, with root-mean-square velocities of 6.57 and 2.19 × 10⁵ m/s. With one relaxation time, the current's spin polarisation is 19%, in favour of the majority spin."]}, "run_times": {"this_property": ["r²SCAN single point with band energies, 3 runs (5 atoms, 1,458 k-points, spin-polarised): from 12 s (bands at 60 k-points) to 29 s (bands at 320 k-points) on 4 vCPUs (AMD EPYC), summing to 55 s.", "BoltzTraP2, band interpolation and Boltzmann transport, 2 runs (5 atoms, 8 bands): 12 s (60 irreducible k-points) and 12 s (140 irreducible k-points) on 4 vCPUs (AMD EPYC).", "Together these used 5.3 vCPU-minutes."]}}